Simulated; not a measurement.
{"formula": "SrCdCl4", "space_group": "I4_1/a", "property": "orbital make-up of the electronic states", "method": {"name": "r²SCAN+rVV10, with Löwdin's projections of the states", "program": "our DFT code", "known_error": "In our tests on 61 crystals, our DFT code and VASP agreed within 0.05 eV on a centre and 1 point on a share nine times in ten, but another choice of orbitals often changes a share by 10 to 60% of itself, and typically moves a centre by 0.1 eV, or by 0.3 for an early metal's d and 0.7 for a metal's p."}, "notes": ["Our DFT code projects the states on free atoms' orbitals, made orthogonal by Löwdin's method, and our own script averages over energy, so counts and shares are approximate.", "A shell's centre is the mean energy of the middle 80% of its filled states, over all its element's atoms, and its marks are the means around their 10% and 90% points. Its count includes its share of the bonds, so a formally empty shell has one too.", "In our tests against measurement (in arXiv:1505.05245 and arXiv:2007.11150), r²SCAN put the d states of Zn and Cd 1.6 to 3.2 eV too high.", "Energies are from the valence-band top, and states are counted down to −17 eV. A shell may have gaps between its marks, so its centre is a mean and needn't be a level. Weight in a distant band can pull a mark far out, and the centre too.", "The shares of the highest filled and the lowest empty state are means over any states that are degenerate with them. Those within 0.3 eV can differ, since a flatter band nearby can outweigh that state.", "The empty d shell of Sr is projected on for the shares, and not for the counts.", "The d shell of Sr is wide enough to take in part of the neighbours' states, so its weight in the filled states can be too high.", "The remaining notes are on the crystal's structure and ground state.", "The gap of a halide in r²SCAN+rVV10 is typically 25 to 35% too narrow, by our tests."], "caution": "Some of these results are doubtful; see the notes after them.", "values": {"filled_shells": {"Cd 4d": {"electrons_per_atom": 10.0, "centre_eV": -6.35, "lower_mark_eV": -6.5, "upper_mark_eV": -5.7}, "Cl 3p": {"electrons_per_atom": 5.7, "centre_eV": -1.14, "lower_mark_eV": -2.6, "upper_mark_eV": -0.2}}, "shares_within_0.3_eV_of_the_valence_band_top_percent": {"Cl 3p": 97, "Cd 4d": 1, "Sr 4d": 1, "the rest": 1}, "shares_within_0.3_eV_of_the_conduction_band_bottom_percent": {"Cl 3p": 13, "Sr 4d": 1, "the rest": 86}, "shares_of_the_highest_filled_state_percent": {"Cl 3p": 99}, "shares_of_the_lowest_empty_state_percent": {"Cl 3p": 10, "Sr 4d": 1, "the rest": 89}}, "structure": {"origin_choice": 2, "cell": {"a": 6.714, "c": 14.202}, "sites": [["Sr", "4a", 0, 0.25, 0.125], ["Cd", "4b", 0, 0.25, 0.625], ["Cl", "16f", 0.1811, 0.0123, 0.2847]], "relaxed_in": "r²SCAN+rVV10", "starting_structure": "a calculated one, made by putting other elements into a structure from the Materials Project or the Crystallography Open Database and relaxing it with the learned potential PET-OMat"}, "ground_state": {"method": "r²SCAN+rVV10", "program": "our DFT code", "energy_above_hull_meV_per_atom": 22, "magnetic_order": "none"}, "notes_on_the_results": {"notes": ["The rest of the states lies in shells that aren't named, such as most elements' outer s, or in no orbital, as between the atoms. At the conduction-band bottom it is so large that the named shells are a poor description. Most metals' empty p shells aren't projected on, so their neighbours' counts and shares take in part of that weight."]}, "run_times": {"this_property": ["Our DFT code, r²SCAN+rVV10 single point with density of states, 2 runs (12 atoms, 4×4×4 k-mesh, 9×9×9 k-mesh for the density of states): 29 to 55 s each on 16 vCPUs (Intel Xeon).", "Of these, the runs added for the analysis of the shells (methods run: r²SCAN+rVV10) used 15 vCPU-minutes.", "Of these, the runs added for the analysis of the band edges (methods run: r²SCAN+rVV10) used 7.7 vCPU-minutes.", "A calculation may also rest on runs that weren't added for it."]}}